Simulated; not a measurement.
{"material": "amorphous Hf₆₀Al₂₁Zr₁₁Si₈ oxide", "family": "amorphous high-κ oxides", "design": {"base": "Hf", "second": "Si", "second_percent": 8, "third": "Zr", "third_percent": 11, "fourth": "Al", "fourth_percent": 21, "nitrogen": 0}, "nominal_atomic_percent": {"Al": 7.25, "Hf": 20.73, "O": 65.46, "Si": 2.76, "Zr": 3.8}, "method": "The learned potential PET-MAD-S 1.6 cooled 6 melts of about 100 atoms (starting temperature 4100 to 4300 K) at 91 to 95 K/ps, with its pressure corrected to DFT's, to 45% of their starting temperature, and then to 300 K in a few ps. r²SCAN+rVV10 then relaxed each glass's atoms and volume at 0 K. Springs kept the hot anions from pairing. So fast a quench leaves more disorder than a real glass has, and the composition may really crystallise or unmix. VASP then calculated the cells in r²SCAN+rVV10 at one k-point, without spin. A cell counts as relaxed if no force is over 0.15 eV/Å. A learned potential proposes how the ions follow a strain or a field, and directions in which it slides are pinned. That can leave one cell's modulus a fifth too high. The moduli are Voigt's averages, an upper bound. Neighbours are counted within 1.32 times the cation's usual distance to its three nearest anions, and their means are over the cations. The mean bond length averages each kind of bond's median. The formation energy is from the elements' crystals and molecules, whose runs had their own cutoff and k-meshes, with no correction. The electrons' responses are plain r²SCAN's. The spectrum is of independent electrons on a finer mesh, with the empty bands raised by HSE06's shift. Tauc's line is fitted where α is 30,000 to 200,000 per cm, and no gap is given where it ends well below the cells' lowest transitions. The index is at 633 nm, from ε∞ in a finite field, with that spectrum's dispersion.", "check_against_measurements": {"summary": "Against measurements on dense films and bulk glasses of oxides and oxynitrides, this method's mean error, and its root-mean-square error in a change, were: density 1% low and 5% (45 cases); Young's modulus 18% low and 21% (29 cases); index 1% high and 3% (34 cases); dielectric constant κ 3% low and 37% (76 cases); Tauc gap 13% low and 23% (31 cases, and 1 with no value). Over amorphous materials of all sorts, they were 1% high and 2% for 50 bond lengths, and 1% high and 13% for 53 coordination numbers. No formation energy or thermal conductivity was compared.", "properties": {"density": {"bar": "met", "least_change_taken_as_resolved": "12%"}, "Young's modulus": {"bar": "missed, with an error in a change of 21% (23% among films), against a bar of 11% and 64% for predicting no change", "least_change_taken_as_resolved": "26%"}, "refractive index": {"bar": "missed, with an error in a change of 4.1% among films, against a bar of 3.5% and 19% for predicting no change", "least_change_taken_as_resolved": "7%"}, "dielectric constant κ": {"bar": "missed, with an error in a change of 37% (45% among films), against a bar of 15% and 90% for predicting no change", "least_change_taken_as_resolved": "57%"}, "Tauc gap": {"bar": "missed, with an error in a change of 23%, against a bar of 9% and 39% for predicting no change", "least_change_taken_as_resolved": "26%"}, "mean bond length": {"bar": "missed, with an error in a change of 2.7% among films, against a bar of 2% and 22% for predicting no change", "least_change_taken_as_resolved": "4%"}, "mean coordination number": {"bar": "missed, with an error in a change of 13% (15% among films), against a bar of 10% and 69% for predicting no change", "least_change_taken_as_resolved": "17%"}}}, "density_g_per_cm3": {"mean": 7.382, "standard_error": 0.041, "cells": 6}, "youngs_modulus_gpa": {"mean": 143.179, "standard_error": 5.43, "cells": 6}, "refractive_index": {"mean": 1.988, "standard_error": 0.007, "cells": 4}, "static_dielectric_constant": {"mean": 15.197, "standard_error": 0.349, "cells": 4}, "tauc_gap_ev": {"mean": 5.576, "standard_error": 0.061, "cells": 4}, "mean_coordination": {"mean": 5.832, "standard_error": 0.035, "cells": 6}, "mean_bond_length_angstrom": {"mean": 2.033, "standard_error": 0.005, "cells": 6}, "formation_energy_ev_per_atom": {"mean": -3.551, "standard_error": 0.009, "cells": 6}, "reuss_lower_bound_on_youngs_modulus_gpa": 123.466, "neighbours": {"Al": {"O": {"number": 4.591, "median_distance_angstrom": 1.815}}, "Hf": {"O": {"number": 6.376, "median_distance_angstrom": 2.102}}, "O": {"Al": {"number": 0.513, "median_distance_angstrom": 1.815}, "Hf": {"number": 2.023, "median_distance_angstrom": 2.102}, "Si": {"number": 0.162, "median_distance_angstrom": 1.635}, "Zr": {"number": 0.381, "median_distance_angstrom": 2.13}}, "Si": {"O": {"number": 4.0, "median_distance_angstrom": 1.635}}, "Zr": {"O": {"number": 6.522, "median_distance_angstrom": 2.13}}}, "spectrum": {"note": "Near and below the gap it includes the defect states that so fast a quench leaves.", "photon_energy_ev": [4.6, 5.1, 5.6, 6.1, 6.6, 7.1, 7.6, 8.1, 8.6], "epsilon_2": [0.0, 0.003, 0.043, 0.346, 1.198, 2.431, 3.475, 4.218, 4.592]}, "notes_on_the_results": {"remarks": ["HSE06's highest filled and lowest empty levels at Γ, which may be a defect's, lie 5.41, 5.52, 5.50, 5.09 eV apart in the cells. It puts the six levels on each side of the gap 1.14 eV further apart, on average, than r²SCAN does.", "Tauc's line is fitted to the cells' mean r²SCAN spectrum of independent electrons, raised by that much, where α is 30,000 to 200,000 cm⁻¹. α first reaches 10,000 cm⁻¹ at 5.75 eV and 100,000 cm⁻¹ at 6.40 eV.", "The cells' own indices are 1.997, 1.997, 1.990, 1.966, and those cells' mean density is 7.381 g/cm³."]}, "run_times": ["melt and quench on the learned potential PET-MAD-S 1.6 (with VASP's single points, to correct its pressure), 6 runs (96 to 104 atoms): 3,446 to 7,053 s each on 4 vCPUs (AMD EPYC, Intel Xeon).", "r²SCAN+rVV10 relaxation in VASP, 6 runs (96 to 104 atoms): 169 to 695 s each on 16 vCPUs (AMD EPYC, Intel Xeon).", "r²SCAN response to a field in VASP, 4 runs (99 to 104 atoms): 874 to 2,606 s each on 16 vCPUs (AMD EPYC, Intel Xeon).", "r²SCAN+rVV10 force constants in VASP, 4 runs (99 to 104 atoms): 336 to 1,001 s each on 16 vCPUs (AMD EPYC).", "r²SCAN+rVV10 elastic constants in VASP, 6 runs (96 to 104 atoms): 521 to 1,987 s each on 16 vCPUs (AMD EPYC, Intel Xeon).", "HSE06 levels in VASP, 4 runs (99 to 104 atoms): 84 to 250 s each on 16 vCPUs (AMD EPYC, Intel Xeon).", "r²SCAN optical spectrum in VASP, 4 runs (99 to 104 atoms): 294 to 745 s each on 16 vCPUs (AMD EPYC)."]}